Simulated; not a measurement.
{"formula": "CrO(PO4)", "space_group": "P-1", "property": "magnetic ground state among collinear orders", "method": {"name": "r²SCAN+U+rVV10 (U = 1 eV on Cr)", "program": "dft", "known_error": "On oxides and halides with a U in our tests, it told rightly whether a magnet has a net moment or is an antiferromagnet in 158 of 184, missed measured ordered moments by 0.3 μB on average, and gave an order to 10 of 11 that really have none. Its competing phases and elements may have used any of our builds. Put on one zero, their energies agreed within 0.13 meV per atom in nine of ten, but about one magnetic run in fifty ended in another state."}, "notes": ["The moments are spins alone, and a site's is that within a sphere whose radius is about 0.4 of its atom's shortest bond.", "A label such as Cr2 counts that element's sites, in the structure's order."], "caution": "Some of these results are doubtful; see the notes after them.", "values": {"magnetic_order": "ferromagnetic", "kind_of_order_is_decided_in_this_method": false, "net_moment_μB_per_formula_unit": 1.0, "magnetisation_T": 0.14, "site_moments_μB": {"Cr2": 1.79, "O5": -0.06, "O7": -0.07}, "list_of_orders": [{"order": "parallel spins", "energy_meV_per_magnetic_atom": 0}, {"order": "spins opposed in none of the Cr2–Cr2 pairs at 4.78 Å, none at 4.95 Å and all at 7.30 Å", "energy_meV_per_magnetic_atom": 0.1}, {"order": "spins opposed in half of the Cr2–Cr2 pairs at 4.78 Å, none at 4.95 Å and none at 7.30 Å", "energy_meV_per_magnetic_atom": 9.1}, {"order": "spins opposed in all of the Cr2–Cr2 pairs at 4.78 Å, all at 4.95 Å and all at 7.30 Å", "energy_meV_per_magnetic_atom": 11.6}]}, "structure": {"cell": {"a": 5.147, "b": 8.042, "c": 8.753, "alpha": 106.23, "beta": 98.92, "gamma": 90.89}, "sites": [["Cr", "2i", 0.183, 0.2833, 0.4454], ["Cr", "2i", 0.2799, 0.7774, 0.0733], ["P", "2i", 0.1951, -0.0043, 0.8056], ["P", "2i", 0.2719, 0.4226, 0.1533], ["O", "2i", 0.0155, 0.6288, 0.9155], ["O", "2i", 0.0274, 0.8846, 0.2032], ["O", "2i", 0.1202, 0.821, 0.6629], ["O", "2i", 0.1411, 0.4161, 0.6071], ["O", "2i", 0.2325, 0.9469, 0.9636], ["O", "2i", 0.3322, 0.382, 0.3206], ["O", "2i", 0.32, 0.6205, 0.1944], ["O", "2i", 0.37, 0.1476, 0.4864], ["O", "2i", 0.452, 0.0666, 0.7774], ["O", "2i", 0.4589, 0.3264, 0.0487]], "relaxed_in": "r²SCAN+U+rVV10 (U = 1 eV on Cr)", "starting_structure": "a calculated one from the Alexandria database"}, "ground_state": {"method": "r²SCAN+U+rVV10", "program": "dft", "energy_above_hull_meV_per_atom": 86}, "notes_on_the_results": {"notes": ["By their coarse meshes of k-points, the list's energies can be several meV off.", "The crystal's relaxation moved far from the starting structure.", "Another structure of this formula, one from the Materials Project in space group P4/n, lies 49 meV per atom below the crystal.", "The magnetic order is undecided, since the lowest states are too close to rank with confidence. One of them has opposed spins and no net moment, and the values are for another.", "This is the lowest state found from 25 collinear starts. The list's distances and energies, per magnetic atom, are from rougher runs with fewer k-points, on the structure relaxed from parallel spins. With the full k-points, and relaxed only where that promised a gain, the best other state lies 0.1 meV per magnetic atom higher. The list leaves out further states, from +16.6 up. The atoms that count as magnetic here are half of the Cr.", "The electrons with a U may settle in several states, and this is the lowest that a search found in this cell.", "In our tests on oxides of tetravalent or pentavalent Cr, so narrow a gap in r²SCAN with a U was typically a quarter of HSE06's. So it may be several times too narrow, though the only one that we could set against measurement was too wide."]}}